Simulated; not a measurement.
{"formula": "Ba8AgN2", "space_group": "C2/m", "property": "surface energy and work function", "of": {"face": "(1 1 0)", "termination": "Ba, with Ba at 0.43 Å and N at 1.41 Å beneath it as cut"}, "method": {"name": "r²SCAN+rVV10 on a slab", "program": "dft", "known_error": "In our r²SCAN tests on four faces of Fe and Ni, work functions were 0.25 to 1.0 eV too low, and Fe's mean surface energy matched measurement; other magnets' are untested."}, "notes": ["The slab was started in the crystal's magnetic order, and no other was tried at the face.", "The surface stress is rough: in our test on one face of a metal, it went from 0.8 to 1.9 N/m with the mesh and the thickness.", "Layers, chains or molecules can stay where the learned potential left them, with forces under the limit, so the outer atoms' moves are unsure.", "The cut breaks no bond between nearest neighbours.", "The slab is bare and stoichiometric. A learned potential (PET-OMat) chose its cut and starting positions, from which r²SCAN+rVV10 relaxed it. A reconstruction may have been missed, and no other thickness was tried.", "The remaining notes are on the crystal's structure and ground state.", "r²SCAN+rVV10 can give a metal moments that are too large, or that the real one lacks, and can choose the wrong order."], "caution": "The crystal's structure or ground state is in some doubt; see the notes after the results.", "structure": {"cell": {"a": 14.5, "b": 10.766, "c": 7.378, "beta": 91.26}, "sites": [["Ba", "4i", 0.18, 0, 0.306], ["Ba", "4i", 0.3609, 0, 0.7458], ["Ba", "8j", 0.1191, 0.1921, 0.7493], ["Ag", "2a", 0, 0, 0], ["N", "4i", 0.1979, 0, 0.6427]], "relaxed_in": "r²SCAN+rVV10", "starting_structure": "a calculated one from the Alexandria database", "slab": {"atoms": 22, "thickness_A": 17.3, "surface_cell": {"a": 7.38, "b": 9.03, "gamma": 89.0}}}, "values": {"surface_energy_J_per_m2": 0.26, "work_function_eV": 2.38, "tensile_surface_stress_averaged_over_directions_N_per_m": 0.0, "outer_atoms_move_out_from_slab_middle_A": {"Ba": -0.19}}, "ground_state": {"method": "r²SCAN+rVV10", "program": "dft", "energy_above_hull_meV_per_atom": 56, "magnetic_order": "ferromagnetic", "kind_of_order_is_decided_in_this_method": false}, "notes_on_the_results": {"notes": ["The remaining notes are on the crystal's structure and ground state.", "The crystal's relaxation moved far from the starting structure.", "The magnetic order is undecided, since no order with opposed spins was tried."]}, "run_times": {"this_property": ["The learned potential PET-OMat, first guess at the structure, which DFT may not use (11 atoms): 8 s on 4 vCPUs (AMD EPYC).", "The learned potential PET-OMat, screening and relaxations of candidate slabs, 3 runs (at most 96 atoms): from 41 s (1 face) to 4.8 min (14 faces) on 16 vCPUs, summing to 6.4 min.", "r²SCAN+rVV10 relaxation in a fixed cell, 4 runs (spin-polarised, cell with vacuum): from 6.6 min (22 atoms, 16 k-points, 6 steps) to 29 min (44 atoms, 12 k-points, 9 steps) on 16 vCPUs (Intel Xeon), summing to 58 min.", "r²SCAN+rVV10 single point, 8 runs (spin-polarised): from 80 s (11 atoms, 324 k-points) to 24 min (44 atoms, 24 k-points, cell with vacuum) on 16 vCPUs, summing to 81 min.", "Together these used 39 vCPU-hours.", "These runs were for 4 cuts of its faces together."]}}